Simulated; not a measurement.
{"formula": "Na2CaPuCl8", "space_group": "P2/m", "property": "relaxed structure and formation energy", "method": {"name": "r²SCAN+U (U = 1 eV on Pu)", "program": "dft", "known_error": "On 18 oxides and halides of Np and Pu in our tests, each left out of the fit of its elements' energies, it missed measured formation enthalpies by 0.04 eV per atom on average, but, partly against estimated enthalpies, it put some halides 0.05 to 0.27 too low."}, "notes": ["A learned potential took the relaxation's first steps, and DFT finished it. No distortion of lower symmetry was looked for, except any that an order of spins or orbitals brings, so the crystal may be unstable against one.", "The values with spin–orbit coupling rest on a further run, with no atom moved and the spins started along c. All the others leave it out.", "The hull is built from a list of measured and predicted phases of these elements, in the same method. Most of those were relaxed by a learned potential and then loosely by DFT, which in a few left the potential's cell as it was.", "The energies of the metals with a U, and of O₂, F₂ and Cl₂, each have a shift that is fitted to measured formation enthalpies.", "The density takes Pu's mass number as 244.", "A label such as Cl1 counts that element's sites, in the structure's order.", "The formation energy is relative to bcc Na, fcc Ca, Pu's fitted energy and Cl₂'s fitted energy.", "Our list of phases has no other structure of this formula, so none was compared.", "The moments on plutonium are the spins alone, without the orbital moment, which opposes the spin and is usually as large or larger. The real moments on plutonium, and their order, may be quite different, or they may vanish.", "Plutonium has no stable isotope, so this crystal is radioactive.", "The formation energy isn't corrected for spin–orbit coupling.", "In our tests on NpO₂ and PuO₂, the gap in r²SCAN+U was 0.9 to 1.4 eV too narrow (against the measured gaps in McCleskey et al., J. Appl. Phys. 113, 013515, 2013).", "r²SCAN+U can choose the wrong magnetic order, or give one to a crystal that really has none."], "caution": "Some of these results are doubtful; see the notes after them.", "structure": {"cell": {"a": 6.252, "b": 8.347, "c": 6.52, "beta": 92.55}, "sites": [["Na", "2i", 0, 0.236, 0], ["Ca", "1g", 0.5, 0, 0.5], ["Pu", "1h", 0.5, 0.5, 0.5], ["Cl", "2m", 0.2294, 0, 0.1809], ["Cl", "2n", 0.2368, 0.5, 0.1807], ["Cl", "4o", 0.2815, 0.266, 0.6594]], "relaxed_in": "r²SCAN+U (U = 1 eV on Pu)", "before_relaxation": {"source": "a calculated one from the Alexandria database", "space_group": "P2/m", "cell": {"a": 6.462, "b": 8.371, "c": 6.631, "beta": 93.8}, "sites": [["Na", "2i", 0, 0.2357, 0], ["Ca", "1g", 0.5, 0, 0.5], ["Pu", "1h", 0.5, 0.5, 0.5], ["Cl", "2m", 0.2203, 0, 0.1915], ["Cl", "2n", 0.2286, 0.5, 0.1942], ["Cl", "4o", 0.2969, 0.269, 0.6669]]}}, "values": {"formation_energy_eV_per_atom": -2.203, "energy_above_hull_meV_per_atom": 34, "band_gap_eV": 1.08, "gap_is_direct": true, "least_direct_gap_eV": 1.08, "density_g_per_cm3": 3.0, "volume_Å3_per_atom": 28.33, "magnetic_order": "ferromagnetic", "kind_of_order_is_decided_in_this_method": false, "net_moment_μB_per_formula_unit": 4.0, "band_gap_with_spin_orbit_eV": 1.18, "dimensions_of_bonding": 3, "is_polar": false, "nearest_neighbours_Å": {"Pu–Cl": 2.6, "Ca–Cl": 2.62, "Na–Cl": 2.68}, "neighbours": {"Na": "6 Cl (2 at 2.68, 2 at 2.88 and 2 at 2.91 Å) [NaCl₆ octahedron, angles 80 to 97°]", "Ca": "6 Cl (2 at 2.62 and 4 at 2.83 Å) [CaCl₆ octahedron, angles 77 to 103°]", "Pu": "6 Cl (2 at 2.60 and 4 at 2.62 Å) [PuCl₆ octahedron, angles 84 to 96°]", "Cl1": "1 Ca at 2.62 Å and 2 Na at 2.68 Å", "Cl2": "1 Pu at 2.60 Å and 2 Na at 2.88 Å", "Cl3": "1 Pu at 2.62 Å, 1 Ca at 2.83 Å and 1 Na at 2.91 Å"}, "shortest_distances_of_other_pairs_Å": {"Na–Na": 3.94}, "lowest_mixture_of_other_formulas": [{"formula": "Na2PuCl6", "space_group": "P4_2/mnm", "share_of_atoms": 0.75, "formation_energy_eV_per_atom": -2.075, "structure_is_from": "OQMD"}, {"formula": "CaCl2", "space_group": "Pbcn", "share_of_atoms": 0.25, "formation_energy_eV_per_atom": -2.724, "structure_is_from": "the Materials Project"}], "energy_above_that_mixture_meV_per_atom": 34}, "notes_on_the_results": {"notes": ["The lowest orders that were compared lie within 1 meV per magnetic atom of each other, so in this method the crystal would order only below about 10 K, if at all, unless other pairs of spins couple more strongly.", "Through its 6 Cl, Na shares edges with 2 Na, and corners with 4 Ca and 4 Pu. Through its 6 Cl, Ca shares edges with 2 Pu, and corners with 8 Na. Through its 6 Cl, Pu shares edges with 2 Ca, and corners with 8 Na.", "The magnetic order is undecided, since the lowest states are too close to rank with confidence.", "An order of the f orbitals strains the crystal by up to 0.8% and shifts atoms by up to 0.04 Å, which is averaged out in the structure that is given.", "Occupations of the f shells' natural orbitals, out of 1 for each spin, with U = 1 eV on Pu: Pu, majority 0.99 × 4, 0.20, 0.19, 0.07 and minority 0.12 × 2, 0.09, 0.04, 0.03 × 2, 0.00. These 5f orbitals are found without spin–orbit coupling, which would mix them, so the real states are combinations of them.", "The electrons with a U may settle in several states, and this is the lowest that a search found in this cell. The orbitals with a U have less symmetry than the starting structure, and the atoms were free to follow.", "The band gap is direct, at the zone-boundary point k = (0.5, 0, 0). Both edges of the gap belong to the majority spin. The conduction bands are as low at the zone-boundary point k = (0.5, 0.5, 0), to within 0.01 eV. Here k is in the reciprocal axes of the conventional cell."]}, "run_times": {"relaxation_and_ground_state": ["The learned potential PET-OMat, first guess at the structure, which DFT may not use (12 atoms): 9 s on 4 vCPUs (Intel Xeon).", "r²SCAN+U single point, 12 runs (12 atoms, spin-polarised): from 30 s (20 k-points, light settings) to 2.0 min (36 k-points) on 4 vCPUs (Intel Xeon), summing to 14 min.", "r²SCAN+U single point, 7 runs (24 atoms, spin-polarised, light settings): from 18 s to 41 s (both of those: 18 k-points) on 16 vCPUs, summing to 3.6 min.", "r²SCAN+U search for the lowest filling of the orbitals, 3 runs (12 atoms, 8 k-points, spin-polarised, light settings): 32 s to 2.1 min each on 4 vCPUs (Intel Xeon), summing to 3.4 min.", "r²SCAN+U relaxation, 6 runs (spin-polarised): from 73 s (12 atoms, 36 k-points, 4 steps) to 4.8 min (24 atoms, 60 k-points, 2 steps) on 16 vCPUs (Intel Xeon), summing to 16 min.", "r²SCAN+U single point with band energies, 3 runs (12 atoms, spin-polarised): from 21 s (24 k-points, bands at 18 k-points) to 98 s (120 k-points, bands at 113 k-points) on 16 vCPUs (Intel Xeon), summing to 3.1 min.", "r²SCAN+U+SOC single point with band energies, 2 runs (12 atoms, 24 k-points): 2.7 min (bands at 18 k-points) and 10 min (with a search for the band edges over many further k-points) on 16 vCPUs (Intel Xeon).", "Together these used 11 vCPU-hours."]}}